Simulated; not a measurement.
{"formula": "AsI3", "space_group": "R-3", "property": "relaxed structure and ground state", "method": {"name": "revPBE", "program": "dft", "in_general": "The crystal is relaxed with density functional theory in a plane-wave PAW code, using revPBE, a GGA functional, with spin. DFT starts from a learned potential's guess (PET-MAD or PET-OMat) where that lies near the starting structure, and from the starting structure too where the guess goes far. A few collinear magnetic orders are tried wherever a moment survives, and the relaxation keeps the starting symmetry unless such an order lowers it. All this is at 0 K, for perfectly ordered crystals, without zero-point energy, spin–orbit coupling, a Hubbard U or long-range dispersion forces.", "caveats": ["Spin–orbit coupling, which is left out, may narrow this gap. In our tests on 207 iodides, pooled over methods from PBE and r²SCAN to hybrids and G₀W₀, it took 0.2 eV off the gap in the median, and up to 0.5."]}, "caution": "Some of these results are doubtful; see the notes after them.", "values": {"volume_Å3_per_atom": 94.91, "density_g_per_cm3": 1.99, "formation_energy_eV_per_atom": -0.223, "band_gap_eV": 2.56, "least_direct_gap_eV": 2.57, "magnetic_order": "none"}, "structure": {"cell": {"a": 9.067, "c": 31.995}, "sites": [["As", "6c", 0, 0, 0.2128], ["I", "18f", -0.0037, 0.257, 0.7521]], "relaxed_in": "revPBE", "starting_structure": "a measured one from the Crystallography Open Database", "before_relaxation": {"space_group": "R-3", "cell": {"a": 7.208, "c": 21.436}, "sites": [["As", "6c", 0, 0, 0.1985], ["I", "18f", 0, 0.3182, 0.7489]]}}, "measured": ["Measured at an unlisted temperature: a = 7.208 Å and c = 21.436 Å (Trotter, Zeitschrift für Kristallographie 121, 81, 1965; COD 9008097). The relaxed volume is 136.2% larger. In the measured cell, the relaxed fractional coordinates put every atom within 0.44 Å of its measured place."], "notes_on_the_results": {"notes": ["Relaxed AsI₃: space group R-3, 8 atoms in the primitive cell, 94.91 Å³ per atom, 1.99 g/cm³", "Neighbours: As has 3 I at 2.60 Å [AsI₃ trigonal pyramid]. I has 1 As at 2.60 Å.", "The strongest bonds, judged by their lengths, form separate AsI₃ groups, and the shortest contact between those is As–I at 5.33 Å.", "DFT ends in this structure from a learned potential's guess, which lay near the starting structure.", "Formation energy: −0.223 eV per atom, from grey As (space group R-3m) and solid I₂ (space group Cmce).", "Magnetism: no moments survive from a start with parallel spins.", "Band gap (revPBE): 2.56 eV, indirect, from the zone-boundary point k = (0, 0, 1.5) to Γ. At their nearest, the two edges' k-points lie 0.29 Å⁻¹ apart. The least direct gap is 2.57 eV, at the zone-boundary point k = (0, 0, 1.5). Spin–orbit coupling, which is left out, may narrow this gap. In our tests on 207 iodides, pooled over methods from PBE and r²SCAN to hybrids and G₀W₀, it took 0.2 eV off the gap in the median, and up to 0.5. Here k is in the reciprocal axes of the conventional cell."], "on_the_method": {"caveats": ["Its layers, chains or molecules are all but unbound in this functional, so its volume probably depends on where the relaxation stopped."]}}, "run_times": {"this_calculation": ["revPBE single point (8 atoms, 32 k-points, spin-polarised): 9 s on 4 vCPUs (AMD EPYC).", "revPBE relaxation, unconverged (8 atoms, 32 k-points, 30 steps): 2.2 min on 4 vCPUs (AMD EPYC).", "revPBE relaxation (8 atoms, 16 k-points, 2 steps): 10 s on 4 vCPUs (AMD EPYC).", "revPBE relaxation (8 atoms, 4×4×4 k-mesh, 16 steps): 83 s on 16 vCPUs (AMD EPYC).", "revPBE single point with band energies, 2 runs (8 atoms, 16 k-points): 18 s (bands at 35 k-points) and 22 s (bands at 43 k-points) on 4 vCPUs (AMD EPYC).", "Together these used 35 vCPU-minutes."]}}